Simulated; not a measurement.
{"formula": "La4Ir2Sn3Ge2", "space_group": "C2/m", "property": "electric field gradients and quadrupole couplings", "method": {"name": "r²SCAN", "program": "dft", "known_error": "These runs use's own PAW data, which differ from the ground state's."}, "notes": ["The gradients are for atoms at rest. Vzz is the tensor's principal value of largest size. A coupling is the size of eQVzz/h, for the isotope's tabulated quadrupole moment Q (Stone, IAEA, INDC(NDS)-0833, 2021). A site's number counts its element's sites in the structure's order.", "Spin–orbit coupling is left out, which can move the gradients at and beside Ir and Sn. In our tests it moved some heavy elements' by next to nothing, and Bi's in Bi₂Se₃ by over half."], "caution": "Some of these results are doubtful; see the notes after them.", "values": {"sites": {"La1": {"Vzz_1e21_V_per_m2": 8.63, "asymmetry": 0.2, "isotope": "139La", "quadrupole_coupling_size_MHz": 43.0, "highest_NQR_line_MHz": 9.17}, "La2": {"Vzz_1e21_V_per_m2": 4.96, "asymmetry": 0.43, "isotope": "139La", "quadrupole_coupling_size_MHz": 24.7, "highest_NQR_line_MHz": 5.19}, "Ir": {"Vzz_1e21_V_per_m2": 17.0, "asymmetry": 0.37, "Vzz_axis": "along a", "isotope": "191Ir", "quadrupole_coupling_size_MHz": 335, "highest_NQR_line_MHz": 171}, "Sn1": {"Vzz_1e21_V_per_m2": -23.4, "asymmetry": 0.85}, "Sn2": {"Vzz_1e21_V_per_m2": 12.9, "asymmetry": 0.22}, "Ge": {"Vzz_1e21_V_per_m2": -8.3, "asymmetry": 0.58, "isotope": "73Ge", "quadrupole_coupling_size_MHz": 39.3, "highest_NQR_line_MHz": 6.38}}}, "structure": {"cell": {"a": 14.42, "b": 4.578, "c": 10.89, "beta": 128.1}, "sites": [["La", "4i", 0.0696, 0, 0.738], ["La", "4i", 0.3321, 0, 0.7221], ["Ir", "4i", 0.2295, 0, 0.1304], ["Sn", "2a", 0, 0, 0], ["Sn", "4i", 0.3783, 0, 0.4494], ["Ge", "4i", 0.3422, 0, 0.0184]], "relaxed_in": "r²SCAN", "starting_structure": "a calculated one, made by putting other elements into a structure from the Materials Project or the Crystallography Open Database and relaxing it with the learned potential PET-OMat"}, "ground_state": {"method": "r²SCAN", "program": "dft", "energy_above_hull_meV_per_atom": 54, "magnetic_order": "none"}, "notes_on_the_results": {"notes": ["By Löwdin's projections in the DFT code, Ir's d orbitals hold 8.08 electrons, and dxy + dx²−y² − (dxz + dyz)/2 − dz² is +0.08, with z along the axis of Vzz. These counts move charge from anions to cations, so they compare only between sites with like neighbours, and to about 0.03 electron. A positive imbalance makes Vzz more positive, but uneven p orbitals, which aren't counted, often outweigh it.", "The gradient at Ir is less sure than the known error says.", "At La1, La2, Sn1, Sn2 and Ge, a coarser mesh of k-points may change the gradient by up to a quarter, or by 0.04 × 10²¹ V/m² where it is small.", "Where the asymmetry is near 1, Vzz's sign and axis say little."]}, "run_times": {"this_property": ["r²SCAN single point with electric field gradients (11 atoms, 756 k-points): 3.2 min on 4 vCPUs (Intel Xeon).", "r²SCAN single point with electric field gradients on a coarser k-mesh as a check (11 atoms, 375 k-points): 68 s on 4 vCPUs (Intel Xeon).", "r²SCAN single point (11 atoms, 375 k-points): 29 s on 16 vCPUs (AMD EPYC).", "Together these used 25 vCPU-minutes."]}}